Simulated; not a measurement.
{"formula": "CaTeO3", "space_group": "Pnma", "property": "effective masses", "method": {"name": "r²SCAN without spin–orbit coupling or phonons, as the bare bands' conductivity masses, averaged over each edge's carriers at 300 K", "program": "The DFT code and BoltzTraP2 26.3.1", "known_error": "In our tests against HSE06 with spin–orbit coupling, r²SCAN's mean masses were 8% off for the electrons of 12 semiconductors and 13% off for the holes of nine, which were mostly too light."}, "notes": ["A carrier's mass is the harmonic mean over directions.", "The distance to the next band is the least at one k-point, among the states within 0.1 eV of the edge.", "Spin–orbit coupling on its heavy atoms can change the masses markedly.", "Coordinates of k are in the reciprocal axes of the conventional cell.", "The remaining notes are on the crystal's structure and ground state.", "The gap in r²SCAN is typically 20 to 30% too narrow, by our tests."], "caution": "The crystal's structure or ground state is in some doubt; see the notes after the results.", "structure": {"cell": {"a": 6.43, "b": 8.267, "c": 5.686}, "sites": [["Ca", "4a", 0, 0, 0], ["Te", "4c", 0.0006, 0.25, 0.4855], ["O", "4c", 0.0722, 0.25, 0.806], ["O", "8d", 0.1698, 0.0814, 0.3649]], "relaxed_in": "r²SCAN", "starting_structure": "a calculated one from the Alexandria database"}, "values": {"electron_mass_mₑ": 1.4, "electron_masses_by_direction_mₑ": {"along b": 0.85, "along a": 1.4, "along c": 4.6}, "electron_density_of_states_mass_mₑ": 4.9, "effective_density_of_conduction_states_at_300_K_per_cm3": 2.8e+20, "conduction_bottom_at": "near k = (0, 0.34, 0.24)", "distance_to_the_next_conduction_band_eV": 0.0, "hole_mass_mₑ": 1.5, "hole_masses_by_direction_mₑ": {"along a": 0.95, "along c": 1.2, "along b": 9.6}, "hole_density_of_states_mass_mₑ": 2.1, "effective_density_of_valence_states_at_300_K_per_cm3": 7.8e+19, "valence_top_at": "Γ", "distance_to_the_next_valence_band_eV": 0.0}, "ground_state": {"method": "r²SCAN", "program": "dft", "energy_above_hull_meV_per_atom": 31, "magnetic_order": "none"}, "notes_on_the_results": {"notes": ["The remaining notes are on the crystal's structure and ground state.", "The crystal lies 31 meV per atom above another structure of this formula, in space group P4_3."]}, "run_times": {"this_property": ["r²SCAN single point with band energies, 6 runs (20 atoms, 36 k-points): from 11 s (bands at 248 k-points) to 21 s (bands at 320 k-points) on 16 vCPUs, summing to 84 s.", "r²SCAN single point with band energies (20 atoms, 36 k-points, bands at 1 k-point): 13 s on 4 vCPUs (Intel Xeon).", "BoltzTraP2, band interpolation and Boltzmann transport (20 atoms, 6 bands, 763 irreducible k-points): 19 s on 4 vCPUs (AMD EPYC).", "Together these used 25 vCPU-minutes."]}}